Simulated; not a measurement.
{"material": "amorphous Si₈₉Ca₁₁ oxynitride with 27% N", "family": "silicate glasses and oxynitrides", "design": {"base": "Si", "second": "Ca", "second_percent": 11, "third": null, "third_percent": 0, "fourth": null, "fourth_percent": 0, "nitrogen": 27}, "nominal_atomic_percent": {"Ca": 4.13, "N": 16.87, "O": 45.61, "Si": 33.39}, "method": "One cell of this glass, which learned potentials quenched from the melt and DFT then relaxed. One cell's values scatter about the glass's. Springs kept the hot anions from pairing. So fast a quench leaves more disorder than a real glass has, and the composition may really crystallise or unmix. VASP then calculated the cells in r²SCAN+rVV10 at one k-point, without spin. A cell counts as relaxed if no force is over 0.15 eV/Å. A learned potential proposes how the ions follow a strain or a field, and directions in which it slides are pinned. That can leave one cell's modulus a fifth too high. The moduli are Voigt's averages, an upper bound. Neighbours are counted within 1.32 times the cation's usual distance to its three nearest anions, and their means are over the cations. The mean bond length averages each kind of bond's median. The formation energy is from the elements' crystals and molecules, whose runs had their own cutoff and k-meshes, with no correction. The electrons' responses are plain r²SCAN's. The spectrum is of independent electrons on a finer mesh, with the empty bands raised by HSE06's shift. Tauc's line is fitted where α is 30,000 to 200,000 per cm, and no gap is given where it ends well below the cells' lowest transitions. The index is at 633 nm, from ε∞ in a finite field, with that spectrum's dispersion.", "check_against_measurements": {"summary": "Against measurements on dense films and bulk glasses of oxides and oxynitrides, this method's mean error, and its root-mean-square error in a change, were: density 1% low and 5% (45 cases); Young's modulus 18% low and 21% (29 cases); index 1% high and 3% (34 cases); dielectric constant κ 3% low and 37% (76 cases); Tauc gap 13% low and 23% (31 cases, and 1 with no value). Over amorphous materials of all sorts, they were 1% high and 2% for 50 bond lengths, and 1% high and 13% for 53 coordination numbers. No formation energy or thermal conductivity was compared.", "properties": {"density": {"bar": "met", "least_change_taken_as_resolved": "12%"}, "Young's modulus": {"bar": "missed, with an error in a change of 21% (23% among films), against a bar of 11% and 64% for predicting no change", "least_change_taken_as_resolved": "26%"}, "refractive index": {"bar": "missed, with an error in a change of 4.1% among films, against a bar of 3.5% and 19% for predicting no change", "least_change_taken_as_resolved": "7%"}, "dielectric constant κ": {"bar": "missed, with an error in a change of 37% (45% among films), against a bar of 15% and 90% for predicting no change", "least_change_taken_as_resolved": "45%"}, "Tauc gap": {"bar": "missed, with an error in a change of 23%, against a bar of 9% and 39% for predicting no change", "least_change_taken_as_resolved": "26%"}, "mean bond length": {"bar": "missed, with an error in a change of 2.7% among films, against a bar of 2% and 22% for predicting no change", "least_change_taken_as_resolved": "4%"}, "mean coordination number": {"bar": "missed, with an error in a change of 13% (15% among films), against a bar of 10% and 69% for predicting no change", "least_change_taken_as_resolved": "17%"}}}, "atoms_in_the_cell": {"Ca": 4, "N": 16, "O": 44, "Si": 32}, "density_g_per_cm3": 2.622, "youngs_modulus_gpa": 114.954, "mean_coordination": 4.194, "mean_bond_length_angstrom": 1.791, "formation_energy_ev_per_atom": -2.455, "static_dielectric_constant": 5.846, "refractive_index": 1.652, "tauc_gap_ev": 5.3, "bulk_modulus_gpa": 71.118, "shear_modulus_gpa": 46.706, "electronic_dielectric_constant": 2.683, "hse06_gap_between_levels_at_gamma_ev": 4.291, "failures": [], "structure_from_the_learned_potential": {"cubic_cell_side_angstrom": 10.811, "positions_angstrom": {"Ca": [[4.35, 5.384, 8.447], [3.677, 9.739, 4.943], [3.817, 10.487, 0.528], [7.846, 4.394, 7.107]], "N": [[8.448, 2.097, 7.263], [8.186, 0.801, 1.756], [8.069, 0.311, 9.637], [2.482, 4.301, 7.583], [0.034, 4.684, 0.349], [6.029, 10.17, 0.712], [9.69, 9.255, 5.047], [7.564, 1.683, 4.598], [9.385, 3.842, 5.38], [9.167, 6.276, 0.895], [7.597, 8.015, 5.609], [1.526, 7.72, 8.653], [1.724, 2.919, 9.898], [2.072, 8.487, 0.49], [5.924, 3.605, 8.743], [3.543, 9.135, 7.314]], "O": [[4.968, 8.056, 4.846], [5.872, 1.291, 7.089], [8.184, 4.816, 9.564], [3.019, 6.554, 6.686], [5.696, 3.333, 5.561], [3.659, 2.01, 8.223], [9.691, 8.096, 7.504], [1.408, 1.744, 1.546], [7.32, 9.612, 3.328], [10.297, 0.155, 7.772], [10.144, 1.638, 10.703], [5.327, 4.606, 3.186], [3.538, 4.741, 5.03], [8.913, 7.517, 3.176], [5.87, 9.47, 8.908], [1.28, 10.545, 5.663], [5.661, 7.345, 7.449], [0.8, 6.826, 2.072], [1.424, 0.15, 10.352], [7.747, 2.686, 10.768], [1.413, 8.884, 3.602], [6.084, 4.537, 0.521], [7.605, 3.558, 2.494], [5.782, 1.742, 2.521], [5.416, 1.057, 9.689], [6.068, 5.73, 5.563], [2.251, 4.151, 1.564], [1.188, 8.109, 6.028], [7.991, 10.151, 7.171], [1.298, 1.88, 7.269], [8.064, 8.689, 1.073], [3.751, 10.703, 2.715], [0.115, 9.542, 1.515], [3.361, 2.442, 3.206], [4.886, 0.932, 4.786], [0.923, 3.145, 3.78], [4.066, 7.591, 9.506], [10.151, 6.279, 9.097], [10.226, 1.287, 5.352], [0.977, 5.199, 5.366], [10.203, 5.024, 3.159], [10.403, 8.912, 9.879], [2.502, 5.725, 10.313], [6.868, 6.328, 2.159]], "Si": [[2.253, 2.806, 8.193], [8.935, 2.244, 5.631], [8.677, 0.6, 7.99], [4.425, 1.233, 3.227], [6.435, 10.589, 9.952], [6.101, 1.75, 5.55], [0.569, 9.2, 5.012], [6.007, 7.377, 5.79], [5.258, 2.062, 8.406], [0.725, 9.556, 10.809], [10.73, 4.264, 4.508], [9.52, 5.431, 10.3], [1.674, 4.385, 0.045], [8.571, 1.328, 0.142], [4.779, 8.518, 8.232], [0.372, 0.802, 6.551], [0.929, 1.676, 10.805], [8.148, 7.243, 1.766], [10.514, 5.666, 1.757], [5.114, 4.636, 4.782], [1.955, 2.896, 2.582], [6.513, 4.733, 2.097], [10.635, 7.771, 8.741], [8.75, 8.912, 6.502], [2.352, 7.972, 7.152], [8.328, 8.634, 4.17], [2.394, 5.113, 6.15], [7.377, 1.949, 2.862], [2.511, 7.362, 10.024], [1.139, 8.38, 2.069], [6.9, 3.847, 10.086], [7.343, 10.036, 1.725]]}}, "structure_relaxed_by_dft": {"cubic_cell_side_angstrom": 10.796, "positions_angstrom": {"Ca": [[4.35, 5.395, 8.389], [3.657, 9.676, 4.901], [3.802, 10.485, 0.514], [7.883, 4.404, 7.123]], "N": [[8.452, 2.091, 7.268], [8.175, 0.814, 1.761], [8.061, 0.309, 9.633], [2.435, 4.336, 7.59], [0.05, 4.673, 0.356], [6.01, 10.19, 0.724], [9.679, 9.245, 5.045], [7.548, 1.684, 4.602], [9.36, 3.844, 5.384], [9.187, 6.305, 0.875], [7.594, 7.982, 5.584], [1.537, 7.707, 8.646], [1.749, 2.902, 9.9], [2.069, 8.464, 0.492], [5.931, 3.603, 8.717], [3.55, 9.138, 7.29]], "O": [[4.971, 8.013, 4.799], [5.876, 1.285, 7.076], [8.166, 4.832, 9.564], [3.022, 6.564, 6.656], [5.613, 3.287, 5.511], [3.658, 2.046, 8.17], [9.663, 8.062, 7.499], [1.406, 1.729, 1.564], [7.302, 9.6, 3.327], [10.285, 0.128, 7.755], [10.138, 1.646, 10.695], [5.291, 4.633, 3.171], [3.493, 4.741, 5.015], [8.934, 7.534, 3.148], [5.878, 9.445, 8.91], [1.293, 10.55, 5.646], [5.666, 7.344, 7.425], [0.836, 6.796, 2.101], [1.416, 0.136, 10.336], [7.743, 2.689, 10.748], [1.431, 8.872, 3.607], [6.066, 4.533, 0.524], [7.583, 3.566, 2.504], [5.765, 1.743, 2.531], [5.388, 1.053, 9.661], [6.035, 5.69, 5.575], [2.269, 4.133, 1.582], [1.182, 8.123, 6.038], [7.968, 10.127, 7.161], [1.273, 1.895, 7.277], [8.041, 8.698, 1.051], [3.734, 10.669, 2.689], [0.114, 9.513, 1.526], [3.343, 2.409, 3.249], [4.887, 0.861, 4.776], [0.911, 3.161, 3.791], [4.073, 7.57, 9.474], [10.163, 6.232, 9.06], [10.212, 1.293, 5.345], [0.946, 5.241, 5.348], [10.155, 5.019, 3.148], [10.382, 8.864, 9.874], [2.525, 5.711, 10.321], [6.882, 6.328, 2.152]], "Si": [[2.24, 2.824, 8.182], [8.917, 2.246, 5.63], [8.664, 0.587, 7.986], [4.414, 1.206, 3.23], [6.422, 10.579, 9.946], [6.08, 1.724, 5.531], [0.572, 9.202, 5.007], [6.005, 7.349, 5.768], [5.251, 2.064, 8.38], [0.717, 9.525, 0.001], [10.693, 4.282, 4.505], [9.527, 5.421, 10.287], [1.692, 4.367, 0.059], [8.565, 1.33, 0.147], [4.783, 8.519, 8.211], [0.375, 0.805, 6.544], [0.94, 1.667, 0.005], [8.152, 7.254, 1.745], [10.509, 5.665, 1.758], [5.068, 4.619, 4.767], [1.95, 2.886, 2.605], [6.496, 4.74, 2.098], [10.629, 7.736, 8.72], [8.735, 8.889, 6.493], [2.36, 7.975, 7.146], [8.325, 8.627, 4.157], [2.358, 5.128, 6.141], [7.367, 1.953, 2.867], [2.523, 7.342, 10.013], [1.156, 8.357, 2.076], [6.888, 3.849, 10.074], [7.327, 10.035, 1.725]]}}, "run_times": ["melt and quench on the learned potential PET-MAD-S 1.6 (with VASP's single points, to correct its pressure), 6 runs (96 to 104 atoms): 7,236 to 8,113 s each on 4 vCPUs (AMD EPYC, Intel Xeon).", "r²SCAN+rVV10 relaxation in VASP, 6 runs (96 to 104 atoms): 320 to 1,193 s each on 16 vCPUs (AMD EPYC).", "r²SCAN response to a field in VASP, 4 runs (96 to 104 atoms): 789 to 2,522 s each on 16 vCPUs (AMD EPYC, Intel Xeon).", "r²SCAN+rVV10 force constants in VASP, 4 runs (96 to 104 atoms): 401 to 756 s each on 16 vCPUs (AMD EPYC, Intel Xeon).", "r²SCAN+rVV10 elastic constants in VASP, 6 runs (96 to 104 atoms): 654 to 1,372 s each on 16 vCPUs (AMD EPYC, Intel Xeon).", "HSE06 levels in VASP, 4 runs (96 to 104 atoms): 155 to 195 s each on 16 vCPUs (AMD EPYC).", "r²SCAN optical spectrum in VASP, 4 runs (96 to 104 atoms): 315 to 779 s each on 16 vCPUs (AMD EPYC, Intel Xeon).", "r²SCAN response to a field in VASP (again, by damped steps, as the Born charges had missed their sum rule) (104 atoms): 3,245 s on 16 vCPUs (AMD EPYC)."]}